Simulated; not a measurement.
{"formula": "Th2TlH4", "space_group": "I4/mcm", "property": "Bader charges", "method": {"name": "r²SCAN, with Bader's analysis of the density", "program": "our DFT code", "known_error": "In our tests on over 100 crystals, our DFT code's and VASP's mean charges of an element differed by 0.01 e in the median, and by about 0.3 e at most, in perchlorates, where our DFT code's match a calculation with all the electrons."}, "notes": ["A Bader charge is not an oxidation state: in a salt it's usually smaller, and in an alloy it also counts how the atoms share the space.", "Our own script averages the atoms' charges, and gives any maximum of the density on a bond between two like atoms of a non-metal or metalloid to those atoms.", "Electrons between the atoms, as in an electride, count as an atom's unless the density has a maximum there.", "The values leave out spin–orbit coupling."], "values": {"mean_charges_e": {"Th": 1.9, "Tl": -1.21, "H": -0.65}, "mean_basin_volumes_Å3": {"Th": 21.6, "Tl": 29.3, "H": 6.8}}, "structure": {"cell": {"a": 7.775, "c": 6.603}, "sites": [["Th", "8h", 0.16, 0.66, 0], ["Tl", "4a", 0, 0, 0.25], ["H", "16l", 0.1278, 0.6278, 0.3497]], "relaxed_in": "r²SCAN", "starting_structure": "a calculated one, made by putting other elements into a structure from the Materials Project or the Crystallography Open Database and relaxing it with the learned potential PET-OMat"}, "ground_state": {"method": "r²SCAN", "program": "our DFT code", "energy_above_hull_meV_per_atom": 0, "magnetic_order": "none"}, "run_times": {"this_property": ["Our DFT code, r²SCAN single point with Bader charges (14 atoms, 8×8×8 k-mesh): 34 s on 4 vCPUs (Intel Xeon)."]}}